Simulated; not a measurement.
{"formula": "YBiO3", "space_group": "Pnma", "property": "point defect", "of": {"defect": "Zr on Y's site"}, "method": {"name": "HSE06 supercell at one k-point, with the atoms held where r²SCAN left them after a search in PBEsol, and corrected for its size", "program": "VASP 6.6.1, with our DFT code for the band gap and the permittivities, and pydefect 0.10.1 for the correction"}, "notes": ["Charges from +1 to −1 were calculated, in a supercell of 80 atoms whose images lie 11.5 Å apart. There, at one mean-value k-point, away from Γ, VASP relaxed twelve defect structures with PBEsol, and then, with r²SCAN, the best at each charge that the defect held. A relaxation stops, often at its first step in the second functional, once it is predicted to gain under 4 meV more in the first or 8 meV in the second, and that gain is counted. One that runs out of steps may have up to 50 meV left. The size correction (after Kumagai and Oba) uses a static permittivity of 22 to 39 by axis.", "Each charge's spin was chosen at a k-point that splits degenerate levels, and in PBEsol unless another came close there, so a higher one may be the true one. Only the nearest neighbours are listed, so longer bonds may be left out.", "In such a compound of Bi, HSE06's gap may be too wide as well as too narrow, and the levels' depths err with it.", "The remaining notes are on the crystal's structure and ground state.", "With spin–orbit coupling a gap in r²SCAN is usually too narrow, so it needn't be nearer the real one than the gap without."], "caution": "Some of these results are doubtful; see the notes after them.", "structure": {"cell": {"a": 6.233, "b": 8.395, "c": 5.755}, "sites": [["Y", "4a", 0, 0, 0], ["Bi", "4c", 0.0302, 0.25, 0.4875], ["O", "4c", 0.4486, 0.25, 0.6484], ["O", "8d", 0.1798, 0.567, 0.6638]], "relaxed_in": "r²SCAN", "starting_structure": "a calculated one from the Alexandria database"}, "values": {"host_band_gap_eV": 3.94, "stable_charges": [1, -1], "transition_levels": [{"charges": "+1/-1", "above_valence_band_eV": 2.68, "below_conduction_band_eV": 1.27}]}, "ground_state": {"method": "r²SCAN", "program": "our DFT code", "energy_above_hull_meV_per_atom": 53, "magnetic_order": "none"}, "notes_on_the_results": {"notes": ["VASP then ran HSE06 on three of the defect's structures and on the perfect cell, with the atoms held. Those are the states that were stable in r²SCAN or might become so, with any other spin that lay lowest in PBEsol but that neither of the two could hold, and the hybrid hasn't tested any other charge. The valence-band top is the perfect cell's highest level, moved by r²SCAN's step from its k-point to the true top, and the gap of 3.9 eV is HSE06's by our DFT code. These values leave out spin–orbit coupling, which narrows the ground state's gap by 0.40 eV.", "As the Fermi level rises through the gap, the defect's charge goes from +1 to −1. (+1/−1) lies 2.68 eV above the valence-band top and 1.27 eV below the conduction-band bottom. It takes more than one electron at once (negative U), and there the charge 0 lies 0.20 eV higher.", "Counting from the valence-band top, the study from r²SCAN's energies, in the same gap, has (+1/−1) at 2.72 eV.", "At a charge of +1, it has 6 O at 2.06 to 2.24 Å, where Y had 6 O at 2.28 to 2.31 Å. At a charge of −1, it has 6 O at 2.00 to 2.33 Å, where Y had 6 O at 2.28 to 2.31 Å, and one O atom has moved 1.1 Å off its site.", "At a charge of −1 at least one starting structure didn't settle, or rearranged the whole cell, and is left out. Where Zr has a partly filled d or f shell, its levels are less sure, since its structures and spins come from semilocal functionals, and a hybrid too can misplace such a shell.", "Another form of this crystal is 2 meV per atom lower, so this one may be unstable to a distortion that this supercell can't hold.", "The remaining notes are on the crystal's structure and ground state.", "Without spin–orbit coupling, a wide gap in r²SCAN of an oxide of Bi is typically within about 10% of the measured edge of absorption."], "on_the_method": {"known_error": "Twenty donors' levels were 0.13 eV from measured ones on average, but the eight deeper than 0.1 eV were 0.3 off and the worst 1.2."}}, "run_times": {"this_property": ["Our DFT code, r²SCAN single point (20 atoms, 36 k-points): 16 s on 4 vCPUs (Intel Xeon).", "Our DFT code, HSE06 single point with band energies (20 atoms, 24 k-points, bands at 3 k-points): 76 s on 16 vCPUs (AMD EPYC).", "Our DFT code, r²SCAN single point with band energies (20 atoms, 64 k-points, bands at 4 k-points): 13 s on 4 vCPUs (AMD EPYC).", "Our DFT code, r²SCAN DFPT Γ-point phonons, permittivity and Born charges with their ground state (20 atoms, 36 k-points, further k-points of its own for the field's response): 62 s on 16 vCPUs (AMD EPYC).", "pydefect, finite-size charge corrections, 13 runs: 2 to 3 s each on 4 vCPUs (AMD EPYC), summing to 35 s.", "Its runs, timed or not, include those on the perfect crystal, and the semilocal search for the defect's structures."]}}